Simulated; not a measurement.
{"formula": "Rb3PdF5", "space_group": "P4/mbm", "property": "large polarons", "method": {"name": "r²SCAN, by Fröhlich's model and Feynman's solution of it, from the band masses, the Born charges and the vibrations at Γ", "program": "dft", "known_error": "In our tests on six simple semiconductors and halides, the electrons' coupling lay within 20% of the value that follows from measurements in five (listed by Devreese, arXiv:cond-mat/0004497) and was half of it in CuCl (whose measured phonon we took from memory), and holes, edges of d or f bands and compounds of Pb, Bi or Po weren't tested."}, "notes": ["The remaining notes are on the crystal's structure and ground state.", "In our tests on compounds of Rh, Ir, Pd, Pt or Au with oxygen or a halogen, the gap in r²SCAN was typically 30 to 50% narrower than HSE06's, which may itself be too wide."], "caution": "Some of these results are doubtful; see the notes after them.", "structure": {"cell": {"a": 7.404, "c": 6.423}, "sites": [["Rb", "2a", 0, 0, 0], ["Rb", "4h", 0.1724, 0.6724, 0.5], ["Pd", "2d", 0, 0.5, 0], ["F", "2b", 0, 0, 0.5], ["F", "8k", 0.3652, 0.8652, 0.2119]], "relaxed_in": "r²SCAN", "starting_structure": "a calculated one from the Materials Project"}, "values": {"electron_frohlich_coupling": null, "electron_polaron_binding_meV": null, "electron_polaron_mass_m_e": null, "hole_frohlich_coupling": null, "hole_polaron_binding_meV": null, "hole_polaron_mass_m_e": null, "mean_longitudinal_polar_phonon_meV": null}, "ground_state": {"method": "r²SCAN", "program": "dft", "energy_above_hull_meV_per_atom": 8, "magnetic_order": "none"}, "notes_on_the_results": {"notes": ["A vibration at Γ is imaginary, at 60i cm⁻¹, so the crystal would distort. That vibration's kinetic energy is 51% F and 47% Rb. The model can't be solved with that vibration. ε∞, which doesn't depend on the vibrations, is 2.30."]}, "run_times": {"this_property": ["r²SCAN DFPT Γ-point phonons, permittivity and Born charges with their ground state (18 atoms, 48 k-points, further k-points of its own for the field's response): 30 s on 16 vCPUs (AMD EPYC).", "r²SCAN single point with band energies, 2 runs (18 atoms, 36 k-points): 5 s (bands at 49 k-points) and 14 s (bands at 56 k-points) on 16 vCPUs.", "r²SCAN single point with band energies, 2 runs (18 atoms, 36 k-points, bands at 3 k-points): 14 to 17 s each on 4 vCPUs (Intel Xeon).", "Together these used 15 vCPU-minutes."]}}